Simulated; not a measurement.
{"step": "Rh(CH2CHCHCH2)(Cp)* → Rh(CH2CHCHCH2)* + (Cp)*", "covered_by": "NH*, 9 in the cell, or 5.7 a nm²", "abbreviations": {"Cp": "cyclopentadienyl, C5H5"}, "face": "Rh(111)", "about": "Part of a network of reactions for the thermal atomic layer deposition of Rh on itself. The slab was cut from the crystal at rev-vdW-DF2's lattice (a = 3.811 Å), and is 6.6 Å thick, with its lowest 50% of atoms held. In rev-vdW-DF2's tests of this slab with Cl, CO and an adatom, a finer k-mesh than the energies' moved an energy of adsorption by up to 0.01 eV (0.6%), a wider cell (where the site was the same) by 0.04 eV (2.1%), and more held layers by 0.06 eV (3.0%), where the percentages are of those energies' mean size. The clean slab has no moment in rev-vdW-DF2, but r²SCAN+rVV10 has a magnetic state that is 3 meV an atom lower, which isn't used.", "method": "Plane-wave PAW DFT in our DFT code. rev-vdW-DF2 made the structures and vibrations, from starts that learned potentials proposed, and r²SCAN+rVV10, optB88-vdW and RPBE are single points on those structures. optB88-vdW is close kin to rev-vdW-DF2, so their agreement shows little. RPBE has no dispersion, so it binds large fragments too weakly, to the slab and to each other. A star marks what is adsorbed. Energies are electronic, with no zero-point energy unless they say so. PET-MAD ran with D3 dispersion. The slab is Rh100, with its lowest 50 atoms held, in a cell of 1.57 nm² by 25 Å, with a dipole correction. Its k-mesh is 2×2 shifted for structures and 3×3 for energies, which are extrapolated from a Gaussian smearing of 0.2 eV. Each energy had a search for lower electronic states. rev-vdW-DF2's also tested for a magnet, and the other methods have spin only where it found one. In a bond or a structure the slab's atoms are marked (s) and the layer's (l), and z is from the slab's highest atom under the layer alone. Atoms count as bonded within 1.22 times the sum of their covalent radii plus 0.1 Å, and hollows of different stacking aren't told apart. Wavenumbers are with the slab held still, so by the reduced mass the stretch of a bond to one of its atoms is too low, by up to about half where that atom is much the lighter. The layer is held still too, so the stretch of a heavy atom's bond to one of its light atoms can be several times too low. The layer's copies are spectators, and whatever the equation names is added to them. Every structure has that same count, which stay whole on the slab but are arranged anew, and its energy is taken against the layer alone, as its own search arranged it, which needn't be the lowest way. What is added can squeeze the spectators into the rest of a small cell, which can cost more than on a wide face at this coverage. Only a metal atom that is added, bare or in a complex, may bond to spectators, and not if one of its ligands is their like. Any other bond to one counts as another species, and so as another step. Whether such a layer would form, or last at a process's temperature, isn't tested here. Each reactant and product is at its lowest found, in a cell of its own with the whole layer. But Rh(CH2CHCHCH2)(Cp)* was sought by landing the free molecule, so a lower form may lie behind a barrier. A path may pass through such a form, and the values still count from the given one.", "the_layer_alone_in_rev-vdW-DF2": {"copies_by_their_bonds": {"N to 3 Rh": 9}}, "search": "The learned potential PET-MAD began 32 scans, tried tops in 64 further arrangements of the spectators, and refined the lowest. DFT tried 3 of its lowest paths, and a lower one may exist. Moves between sites, of the spectators too, are taken to be faster than the step.", "known_errors": ["Against 15 barriers of small molecules on Ru, Rh, Ir and NiAl, derived from measurements (three are those of functionals that match molecular beams, one of them RPBE), the mean absolute error was 0.41 eV (46% of the mean size) in rev-vdW-DF2, 0.50 (55%) in r²SCAN+rVV10, 0.35 (39%) in optB88-vdW and 0.16 (18%) in RPBE. On average rev-vdW-DF2 put the 7 from the gas 0.56 eV (77%) too low, the 5 splittings on the surface 0.29 eV (31%) too low and the 3 recombinations 0.28 eV (22%) too high. In rev-vdW-DF2, 29 differences between them of over 0.2 eV (0.87 on average) were 58% off, and 86% had the right sign. So rev-vdW-DF2 missed our pass mark (0.2 eV and 25%, with differences under 50% off and 85% right in sign). RPBE met it. Trends between faces are barely tested. No measured case had a halogen, a precursor or a large ligand, or was on Mo or a silicide.", "In all 26 whole reactions that were checked against tabulated enthalpies (of metal halides, carbonyls and RuO₄), all four methods put the way from the gaseous precursor to the film too far uphill, by a mean 1.6 to 1.9 eV a molecule (47% to 57% of the mean size). Their spread doesn't show this error, and how it's shared among the steps is unknown.", "That check is of clean faces. Among spectators only two values were checked, water's binding among O on Ru and CO's barrier to burning among O on Rh (with 0.44 of a layer, against the measured 0.5), and the mean absolute error was 0.18 eV (20% of the mean size) in rev-vdW-DF2, 0.33 (37%) in r²SCAN+rVV10, 0.18 (21%) in optB88-vdW and 0.27 (30%) in RPBE. These are too few for a pass.", "A lower arrangement may exist. A fragment that is no step's reactant has seldom had such a start.", "Of 161 random states and tops on covered faces, a search twice as long from another seed found one lower by over 0.1 eV for 29 (18%), by 1.12 eV at most, and only a higher one for 25. It found one for 1 of the 2 that had none.", "In 14 random cases with no spin in the narrower cells, VASP's r²SCAN+rVV10 gave the saddles' heights over their two ends within 0.008 eV of this program's on average (1.0% of their mean size), and 0.04 eV at worst."], "outcome": "The top is a saddle that was converged on DFT's forces, with a negative curvature along its mode. DFT relaxations from its two sides gave the structures before and after it. Those could stop at 0.05 eV/Å, so either may be a shelf and no true minimum.", "top_above_the_reactants_eV": {"covered": {"rev-vdW-DF2": 0.08, "r²SCAN+rVV10": 0.1, "optB88-vdW": 0.08, "RPBE": 0.06, "range": "0.04 eV, of values near zero (0.02 eV without RPBE)"}, "clean": {"rev-vdW-DF2": 0.0, "r²SCAN+rVV10": 0.0, "optB88-vdW": -0.02, "RPBE": -0.03}}, "top_above_the_free_molecule_eV": {"covered": {"rev-vdW-DF2": -0.95, "r²SCAN+rVV10": -1.37, "optB88-vdW": -0.98, "RPBE": 1.62, "range": "2.99 eV, 243% of their mean size (0.42 eV without RPBE)", "signs": "differ, but only by RPBE's"}, "clean": {"rev-vdW-DF2": -2.83, "r²SCAN+rVV10": -3.29, "optB88-vdW": -2.82, "RPBE": -0.6}}, "rise_of_the_top_from_the_clean_face_eV": {"rev-vdW-DF2": 1.88, "r²SCAN+rVV10": 1.91, "optB88-vdW": 1.84, "RPBE": 2.22, "range": "0.38 eV, 19% of their mean size (0.07 eV without RPBE)", "signs": "agree"}, "entrance": "PET-MAD pressed the molecule through the layer onto the slab and lifted it off in several ways, and DFT relaxed only the highest point of the lowest one or two, with the height of its centre held and springs that keep its bonds from stretching far, which can raise it. A point whose layer then moved by over 0.8 Å is passed over, so the easiest way in may be lower. It lay 4.6 Å from the slab, and at -0.17 eV against the free molecule in rev-vdW-DF2. So no clear barrier over the gas was seen, but the potential may hide one further in.", "rates": {"about": "By transition-state theory, at kT/h over the highest in free energy of the top and the two sides, with no tunnelling, diffusion or count of equivalent paths. Where two fragments meet, a constant is per site, and is to be multiplied by both coverages. The adsorbate's atoms vibrate harmonically on a rigid slab, with imaginary modes and those under 50 cm⁻¹ raised to that, which understates the entropy of what is loosely bound. They leave out the layer's own vibrations and the entropy of its arrangements. The products apart have no energy here, so no rise to them is counted.", "°C": [200, 300, 400], "forward": {"rev-vdW-DF2_zero_point_change_to_the_top_eV": -0.02, "rev-vdW-DF2_prefactor_over_the_top_at_300_°C_per_s": "5.9e+12", "log10_rate_constant_per_s": {"rev-vdW-DF2": [12.1, 12.3, 12.4], "r²SCAN+rVV10": [11.9, 12.1, 12.2], "optB88-vdW": [12.2, 12.3, 12.4], "RPBE": [12.4, 12.5, 12.6], "range": [0.5, 0.4, 0.4], "range_without_RPBE": [0.3, 0.2, 0.2]}}, "from_the_gas": {"about": "Of an ideal gas that is trapped at every collision, and then either leaves or takes this step, on 15 sites a nm². It assumes a free way to where the path begins, which may be a ready hole in the layer, so the real chance may be orders of magnitude lower.", "collisions_per_site_and_s_at_10_Pa": [5400.0, 4900.0, 4500.0], "log10_chance_per_collision_if_the_way_in_is_free": {"rev-vdW-DF2": [0.0, 0.0, 0.0], "r²SCAN+rVV10": [0.0, 0.0, 0.0], "optB88-vdW": [0.0, 0.0, 0.0], "RPBE": [-22.7, -19.7, -17.5], "range": [22.7, 19.7, 17.5], "range_without_RPBE": [0.0, 0.0, 0.0]}}}, "in_rev-vdW-DF2": {"apart": {"Rh(CH2CHCHCH2)(Cp)*": "Rh to 4 Rh; C to 1 Rh (×4)"}, "along_the_path": {"before": {"eV_against_the_top_on_the_structures_mesh": -0.04, "parting_Rh1–C14_Å": 2.15, "bonded": "Rh to 4 Rh; C to 1 Rh (×4)"}, "top": {"eV_against_the_top_on_the_structures_mesh": 0.0, "parting_Rh1–C14_Å": 2.27, "bonded": "Rh to 4 Rh; C to 1 Rh (×4)"}, "after": {"eV_against_the_top_on_the_structures_mesh": -0.33, "parting_Rh1–C14_Å": 2.98, "bonded": "Rh to 3 Rh; C to 1 Rh (×5)"}}, "at_the_top": {"bonds_to_the_slab_Å": {"Rh1–Rh(s)": [2.53, 2.54, 2.85, 3.11], "C12–Rh(s)": [2.22], "C16–Rh(s)": [2.13], "C18–Rh(s)": [2.11], "C20–Rh(s)": [2.19]}, "own_bonds_Å": {"Rh1–C2": 2.25, "Rh1–C5": 2.14, "C2–C5": 1.41, "Rh1–C7": 2.15, "C5–C7": 1.44, "Rh1–C9": 2.22, "C7–C9": 1.41, "Rh1–C14": 2.27, "C12–C14": 1.48, "C14–C16": 1.48, "C16–C18": 1.49, "C12–C20": 1.43, "C18–C20": 1.48}, "bader_charge_e": -0.21, "bader_charges_e": {"Rh1": 0.3, "C2": -0.11, "C5": -0.08, "C7": -0.08, "C9": -0.1, "C12": -0.07, "C14": -0.11, "C16": -0.08, "C18": -0.08, "C20": -0.09}, "work_function_eV": {"the_layer_alone": 3.68, "with_it": 3.42}, "wavenumbers_cm-1": "95i 61 80 93 114 129 148 162 201 253 274 280 303 362 390 414 453 488 582 599 684 700 722 743 763 767 790 827 855 873 875 892 908 910 913 934 973 1009 1028 1037 1039 1168 1187 1210 1228 1242 1318 1336 1360 1406 1459 1468 2963 2980 3016 3022 3025 3038 3043 3070 3092 3099 3103", "to_the_nearest_spectators_Å": ["H3–H(l) 2.44", "H3–H(l) 2.67", "H21–N(l) 2.70"], "structure_Å": "Rh1 0.00 0.00 1.88; C2 1.39 -0.51 3.58; H3 2.24 -1.17 3.39; H4 0.73 -0.81 4.40; C5 1.49 0.84 3.17; H6 2.40 1.21 2.69; C7 0.33 1.70 3.15; H8 0.42 2.67 2.65; C9 -0.93 1.18 3.51; H10 -1.82 1.77 3.26; H11 -1.05 0.49 4.35; C12 -0.66 -3.15 2.18; H13 0.33 -3.42 2.54; C14 -1.25 -1.82 2.43; H15 -1.09 -1.43 3.45; C16 -2.67 -1.93 2.06; H17 -3.40 -1.25 2.51; C18 -3.01 -3.37 1.89; H19 -3.90 -3.78 2.39; C20 -1.72 -4.09 1.99; H21 -1.64 -5.15 2.26; Rh(s) 0.48 -1.34 -0.22; Rh(s) -0.90 1.04 -0.25; Rh(s) 1.73 0.97 -0.17; Rh(s) -2.19 -1.28 0.09; Rh(s) -0.83 -3.69 0.03; Rh(s) -3.48 -3.61 -0.15; H(l) 3.12 -3.07 2.15; H(l) 4.55 -0.54 2.21; N(l) -3.53 -6.71 1.14"}}, "notes": ["In RPBE the reactant lies above the free molecule at this structure, so barriers and rates from that state mean little there."], "doubts": ["Some of these results are doubtful; see the notes after them."], "notes_on_the_results": {"doubts": ["Rh(CH2CHCHCH2)(Cp)* has a ring that lies on the surface, and holds its Rh by only one carbon, so it's well on the way to splitting.", "In rev-vdW-DF2 2 of 6 starts of Rh(CH2CHCHCH2)(Cp)* didn't stay as they were. The lowest of those became Rh(CH2CHCHCH2)* + (Cp)*, 0.42 eV below the given state, which may be short-lived.", "Rh(CH2CHCHCH2)(Cp)* on the clean face has a ring that lies on the slab, and holds its Rh by only one carbon, so it's well on the way to splitting.", "In rev-vdW-DF2 2 of 5 starts of Rh(CH2CHCHCH2)(Cp)* on the clean face didn't stay as they were. The lowest of those became Rh(CH2CHCHCH2)* + (Cp)*, 0.44 eV below the given state, which may be short-lived."]}, "run_times": ["a search for a fragment's layers with the learned potential PET-MAD (162 atoms): 2,649 s on 16 vCPUs (AMD EPYC).", "anneals by molecular dynamics, and relaxations with a learned potential, and not DFT (118 atoms): 111 s on one shared H100.", "relaxations with a learned potential, and not DFT (118 atoms): 1 s on one shared H100.", "rev-vdW-DF2 relaxation of a slab in our DFT code, 4 runs (118 atoms): 83 to 121 s each on 16 vCPUs (AMD EPYC).", "rev-vdW-DF2 single point on a slab in our DFT code, with a search for lower electronic states, 4 runs (118 to 139 atoms): 56 to 1,176 s each on 16 vCPUs (AMD EPYC).", "a search for a fragment's poses with the learned potential PET-MAD (121 atoms): 1,165 s on 16 vCPUs (AMD EPYC).", "a search for a step's saddles with the learned potential PET-MAD, 2 runs (121 to 139 atoms): 2,222 to 2,261 s each on 16 vCPUs (AMD EPYC, Intel Xeon).", "a search for a fragment's poses among spectators with the learned potential PET-MAD (139 atoms): 1,633 s on 16 vCPUs (Intel Xeon).", "rev-vdW-DF2 search for a saddle and its ends in our DFT code, with the learned potential PET-MAD choosing the steps (139 atoms): 3,868 s on 16 vCPUs (Intel Xeon).", "r²SCAN+rVV10 single point on a slab in our DFT code, with a search for lower electronic states, 2 runs (118 to 139 atoms): 341 to 373 s each on 16 vCPUs (AMD EPYC).", "optB88-vdW single point on a slab in our DFT code, with a search for lower electronic states, 2 runs (118 to 139 atoms): 131 to 469 s each on 16 vCPUs (AMD EPYC, Intel Xeon).", "RPBE single point on a slab in our DFT code, with a search for lower electronic states, 2 runs (118 to 139 atoms): 106 to 123 s each on 16 vCPUs (AMD EPYC, Intel Xeon).", "rev-vdW-DF2 force constants of an adsorbate by finite differences in our DFT code, 4 runs (139 atoms): 1,118 to 1,383 s each on 16 vCPUs (AMD EPYC)."]}